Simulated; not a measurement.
{"formula": "Cr3SBr4Cl3", "space_group": "P3m1", "property": "one free layer's structure and bands, and the energy to peel it off the crystal", "method": {"name": "r²SCAN+U+rVV10 (U = 1 eV on Cr)", "program": "dft", "known_error": "Layers with moments or a Hubbard U are all but untested against measurement, and in our tests of r²SCAN+rVV10 on others its exfoliation energies lay within the wide scatter of measurements for three crystals and 35% under the one measurement for a fourth, the gaps of 11 monolayers were on average a fifth narrower than tunnelling spectra give on a substrate (which itself narrows them), and the ionisation energies of three dichalcogenides were within 0.15 eV of the usual values on a substrate, so that with the narrow gaps their affinities came out 0.4 to 0.6 eV too large, while wide-gap BN's ionisation energy was 1.5 eV too small."}, "notes": ["A layer's two faces differ, and the crystal's layers all point one way, so the free layer's energy includes that of the field across it, which the crystal lacks.", "The layer is polar, so its ionisation energies and affinities are for its lower face and then its upper one, by the heights in its structure.", "The layer's gap and levels depend on the Hubbard U, and on the program: in our tests on three such layers, two programs' gaps differed by 0.03 to 0.5 eV.", "The layer's values leave out spin–orbit coupling.", "The free layer keeps the order of spins that it has within the crystal, and no other was tried.", "The shortest contact between the crystal's layers is Br–Cl.", "The layer was relaxed with about 14 Å of vacuum between its images, keeping its symmetry, and wasn't tested for distortions or unstable vibrations. Its cell is converged to about 0.3% by its stress, with any steps made between relaxations in fixed cells.", "The space group and the ground state are the bulk crystal's, as are the sizes of the errors in the later notes, though their warnings about the method hold for the layer too.", "The remaining notes are on the crystal's structure and ground state.", "In our tests on five chlorides and bromides, the gap in r²SCAN with a U was up to 1.5 eV too narrow.", "r²SCAN+U+rVV10 can choose the wrong magnetic order, or give one to a crystal that really has none."], "caution": "Some of these results are doubtful; see the notes after them.", "values": {"exfoliation_energy_meV_per_Å2": 14.9, "exfoliation_energy_meV_per_atom": 59, "layer_band_gap_eV": 1.88, "layer_gap_is_direct": false, "layer_least_direct_gap_within_one_spin_eV": 2.05, "layer_valence_top_at": "Γ", "layer_conduction_bottom_at": "M", "layer_ionisation_energy_eV": [6.69, 7.26], "layer_electron_affinity_eV": [4.81, 5.38], "layer_step_in_vacuum_level_eV": 0.56, "layer_magnetic_order": "ferromagnetic", "layer_net_moment_μB_per_formula_unit": 9.0, "layer_thickness_between_outermost_nuclei_Å": 2.84, "layer_strain_when_freed_percent": 0.0, "layer_spacing_in_the_crystal_Å": 5.9, "shortest_contact_between_layers_Å": 3.64}, "structure": {"free_layer": {"layer_group_in_its_standard_setting": "p3m1", "cell": {"a": 7.103, "b": 7.103, "gamma": 120.0}, "columns": ["element", "x", "y", "height_Å", "moment_within_its_sphere_μB"], "atoms": [["Cr", 0.1692, 0.3385, 0.16, 2.83], ["Cr", 0.1692, 0.8308, 0.16, 2.83], ["Cr", 0.6615, 0.8308, 0.16, 2.83], ["S", 0.3333, 0.6667, 1.394, -0.19], ["Br", 0.0, 0.0, -1.422, -0.03], ["Br", 0.0048, 0.5024, -1.312, -0.05], ["Br", 0.4976, 0.5024, -1.312, -0.05], ["Br", 0.4976, 0.9952, -1.312, -0.05], ["Cl", 0.3145, 0.1572, 1.422, -0.03], ["Cl", 0.8428, 0.1572, 1.422, -0.03], ["Cl", 0.8428, 0.6855, 1.422, -0.03]], "relaxed_in": "r²SCAN+U+rVV10 (U = 1 eV on Cr)"}, "bulk_crystal": {"cell": {"a": 7.103, "c": 5.898}, "sites": [["Cr", "3d", 0.1639, 0.8361, 0], ["S", "1a", 0, 0, 0.2093], ["Br", "1b", "1/3", "2/3", 0.7366], ["Br", "3d", 0.8355, 0.1645, 0.7511], ["Cl", "3d", 0.4916, 0.5084, 0.2153]], "relaxed_in": "r²SCAN+U+rVV10 (U = 1 eV on Cr)", "starting_structure": "a calculated one, made by putting other elements into a structure from the Materials Project or the Crystallography Open Database and relaxing it with the learned potential PET-OMat"}}, "ground_state": {"method": "r²SCAN+U+rVV10", "program": "dft", "energy_above_hull_meV_per_atom": 30, "magnetic_order": "ferromagnetic"}, "notes_on_the_results": {"notes": ["Where the edges lie is less sure than the gap, since other valleys may come close.", "The layer's gap in HSE06 isn't given, since that is set up only for a layer with a gap of its own whose two faces' vacuum levels differ by under 0.5 eV."]}, "run_times": {"this_property": ["r²SCAN+U+rVV10 single point, 5 runs (11 atoms, spin-polarised): from 23 s (16 k-points, cell with vacuum) to 46 s (80 k-points) on 4 vCPUs (Intel Xeon), summing to 2.6 min.", "r²SCAN+U+rVV10 single point, 3 runs (11 atoms, 80 k-points, spin-polarised): 11 to 24 s each on 16 vCPUs (Intel Xeon), summing to 51 s.", "r²SCAN+U+rVV10 relaxation in a fixed cell, 2 runs (11 atoms, 16 k-points, spin-polarised, cell with vacuum, 5 steps): 8 to 20 s each on 16 vCPUs.", "r²SCAN+U+rVV10 single point with band energies, 2 runs (11 atoms, 16 k-points, spin-polarised, cell with vacuum): 19 s (bands at 11 k-points) and 41 s (bands at 14 k-points) on 16 vCPUs (Intel Xeon).", "Together these used 48 vCPU-minutes."]}}